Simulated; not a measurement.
{"formula": "Bi2Ge2Te5", "space_group": "P-3m1", "property": "optical response and colour of a metal", "method": {"name": "r²SCAN+rVV10", "program": "dft", "known_error": "In our tests on 21 metals, its reflectance near 633 nm missed the measured one by 4 percentage points in the median, but by 19 to 28 in copper, TiN and AuAl₂, and in an earlier test by 38 in VN."}, "notes": ["The spectrum is that of independent particles, without local fields or spin–orbit coupling. The free electrons' damping isn't calculated, but taken as 0.1 eV. The transitions between bands are smeared by 0.1 eV, and their lifetimes, which would smooth peaks and dips, are left out.", "A reflectance is a flat surface's at normal incidence, and the colour is that of its mirror reflection in daylight. They and ε are means over polarisations. The film is free-standing and has that mean ε, and the sunlight is AM1.5G. The sphere is far smaller than the wavelength, and a value for a range is a mean over photon energy.", "Local fields would change ε most for light polarised perpendicular to its layers."], "caution": "Some of these results are doubtful; see the notes after them.", "structure": {"cell": {"a": 4.267, "c": 17.885}, "sites": [["Bi", "2d", "1/3", "2/3", 0.1177], ["Ge", "2c", 0, 0, 0.3391], ["Te", "1a", 0, 0, 0], ["Te", "2d", "1/3", "2/3", 0.4161], ["Te", "2d", "1/3", "2/3", 0.7822]], "relaxed_in": "r²SCAN+rVV10", "starting_structure": "a calculated one from the Alexandria database"}, "values": {"unscreened_plasma_energy_of_free_electrons_eV": null, "polarisation_of_plasmon_and_onset": "none, as they are those of the mean ε", "lowest_plasmon_eV": null, "interband_onset_eV": null, "reflectance_percent": {"450 nm": 75, "550 nm": 69, "633 nm": 66, "650 nm": 65}, "permittivity_at_633_nm": {"ε1": 13, "ε2": 55}, "interband_ε2": {"0.5 eV": 14, "0.75 eV": 14, "1 eV": 21, "1.25 eV": 30, "1.5 eV": 38, "2 eV": 55, "3 eV": 15, "5 eV": 4.1}, "colour_CIELAB": {"L*": 86, "a*": 0, "b*": -4, "C*": 4}, "sunlight_absorbed_by_an_opaque_piece_percent": 36, "daylight_through_a_10_nm_film_percent": 7, "width_of_hyperbolic_range_eV": 0.0, "absorption_of_a_small_sphere_in_water_um2_per_um3": {"400 to 700 nm": 6.6, "700 to 1350 nm": 1.8}, "mean_interband_ε2_from_800_to_2500_nm": 24}, "ground_state": {"method": "r²SCAN+rVV10", "program": "dft", "energy_above_hull_meV_per_atom": 54, "magnetic_order": "none"}, "notes_on_the_results": {"notes": ["In this method it is a semimetal, whose few free carriers depend on how the Fermi level is smeared. Their plasma energy comes out about 0.7 eV (0.7 across c and 0.5 along c), which is too rough to count as a value, and the plasmon gets none either.", "Up to 8 eV, the mean ε₂ of the transitions between bands has local peaks of 55 at 2.0 eV, 4.4 at 6.2 eV and 5.3 at 7.1 eV. It is already over 1 at 0.3 eV, the lowest energy that is looked at, so no onset is given.", "At 633 nm, depending on the polarisation, it reflects 67% across c and 64% along c, a contrast of 3 points.", "The absorption of a small sphere of it in water has no strong, clear peak between 0.5 and 5 eV, but rises to 129 μm² per μm³ by 5 eV. The sphere's plasmon needs ε₁ near −3.5 and a small ε₂.", "From 6.61 eV to 7.20 eV, ε₁ is negative for one polarisation and positive for another, and that is the widest of several such stretches. But to count as hyperbolic it has to be larger in size than ε₂ in both, and no such range is 0.05 eV wide. Within that stretch it comes nearest at 6.77 eV, where ε is −0.53 + 3.8i across c and 0.45 + 3.3i along c.", "The remaining notes are on the crystal's structure and ground state.", "Another structure of this formula, one from the Materials Project in space group P-3m1 too but with its atoms arranged differently, lies 18 meV per atom below the crystal.", "The ground state's bands, in r²SCAN+rVV10, touch or overlap only slightly, and that functional can close a real gap."]}, "run_times": {"this_property": ["r²SCAN+rVV10 single point with independent-particle optics (9 atoms, 300 k-points, 145 bands, k·p interpolation between the k-points): 94 s on 4 vCPUs (AMD EPYC)."]}}